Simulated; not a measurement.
{"formula": "LiMgPO4", "space_group": "Pnma", "property": "permittivity and refractive index", "units": {}, "notes": ["The starting structure is a measured one from the Crystallography Open Database, with 28 atoms in the primitive cell.", "A method without structure_from relaxed the crystal itself. Its time sums all of its runs on this crystal, with any search of magnetic orders. A method with structure_from starts from that ground state, whose runs its time leaves out, and so does one with relaxed_again_from, which then relaxes the crystal by its own method. Runs on elements and free atoms, which many crystals share, are mostly left out too. Machines differ, so like runs' times can differ severalfold. K-points are counted before symmetry."], "notes_on_several_methods": [{"methods": ["B3LYP", "HSE06", "HSE06+D3", "HSEsol", "PBE0", "r²SCAN0", "r²SCANh"], "note": "The force constants come from a coarser k-mesh than usual, and are corrected by the change that r²SCAN shows between the two."}], "calculated": {"the local density approximation": [{"method": "LDA", "program": "our DFT code", "structure_from": "LDA", "calculation": "the dielectric response", "qualified_as": {"refractive index": "of the electrons alone, at long wavelengths", "birefringence": "of the electrons alone, at long wavelengths; in size"}, "values": {"static permittivity": 7.14, "electronic permittivity": 2.75, "refractive index": 1.66, "birefringence": 0.0219}, "details": {"static permittivity": "a mean over directions, with 6.99 along a, 7.15 along b and 7.27 along c of the calculated Pnma cell", "electronic permittivity": "a mean over directions, with 2.72 along a, 2.73 along b and 2.79 along c of the calculated Pnma cell", "refractive index": "a mean over directions, with 1.65 along a, 1.65 along b and 1.67 along c of the calculated Pnma cell"}, "vCPU_hours": 0.12, "longest_run": "Our DFT code, LDA DFPT Γ-point phonons, permittivity and Born charges with their ground state (28 atoms, 36 k-points, further k-points of its own for the field's response): 26 s on 16 vCPUs (AMD EPYC)"}], "GGAs": [{"method": "BLYP", "program": "our DFT code", "structure_from": "BLYP", "calculation": "the dielectric response", "qualified_as": {"refractive index": "of the electrons alone, at long wavelengths", "birefringence": "of the electrons alone, at long wavelengths; in size"}, "values": {"static permittivity": 9.03, "electronic permittivity": 2.64, "refractive index": 1.62, "birefringence": 0.0193}, "details": {"static permittivity": "a mean over directions, with 8.67 along a, 9.57 along b and 8.84 along c of the calculated Pnma cell", "electronic permittivity": "a mean over directions, with 2.61 along a, 2.62 along b and 2.68 along c of the calculated Pnma cell", "refractive index": "a mean over directions, with 1.62 along a, 1.62 along b and 1.64 along c of the calculated Pnma cell"}, "vCPU_hours": 0.16, "longest_run": "Our DFT code, BLYP DFPT Γ-point phonons, permittivity and Born charges with their ground state (28 atoms, 36 k-points, further k-points of its own for the field's response): 36 s on 16 vCPUs (AMD EPYC)"}, {"method": "PBE", "program": "our DFT code", "structure_from": "PBE", "calculation": "the dielectric response", "qualified_as": {"refractive index": "of the electrons alone, at long wavelengths", "birefringence": "of the electrons alone, at long wavelengths; in size"}, "values": {"static permittivity": 8.17, "electronic permittivity": 2.69, "refractive index": 1.64, "birefringence": 0.0199}, "details": {"static permittivity": "a mean over directions, with 7.96 along a, 8.33 along b and 8.22 along c of the calculated Pnma cell", "electronic permittivity": "a mean over directions, with 2.67 along a, 2.67 along b and 2.73 along c of the calculated Pnma cell", "refractive index": "a mean over directions, with 1.63 along a, 1.63 along b and 1.65 along c of the calculated Pnma cell"}, "vCPU_hours": 0.6, "longest_run": "Our DFT code, PBE DFPT Γ-point phonons, permittivity and Born charges with their ground state (28 atoms, 36 k-points): 2.3 min on 16 vCPUs (AMD EPYC)"}, {"method": "PBEsol", "program": "our DFT code", "structure_from": "PBEsol", "calculation": "the dielectric response", "qualified_as": {"refractive index": "of the electrons alone, at long wavelengths", "birefringence": "of the electrons alone, at long wavelengths; in size"}, "values": {"static permittivity": 7.52, "electronic permittivity": 2.73, "refractive index": 1.65, "birefringence": 0.0205}, "details": {"static permittivity": "a mean over directions, with 7.37 along a, 7.54 along b and 7.65 along c of the calculated Pnma cell", "electronic permittivity": "a mean over directions, with 2.71 along a, 2.71 along b and 2.77 along c of the calculated Pnma cell", "refractive index": "a mean over directions, with 1.65 along a, 1.65 along b and 1.67 along c of the calculated Pnma cell"}, "vCPU_hours": 0.2, "longest_run": "Our DFT code, PBEsol DFPT Γ-point phonons, permittivity and Born charges with their ground state (28 atoms, 36 k-points, further k-points of its own for the field's response): 45 s on 16 vCPUs (Intel Xeon)"}, {"method": "revPBE", "program": "our DFT code", "structure_from": "revPBE", "calculation": "the dielectric response", "qualified_as": {"refractive index": "of the electrons alone, at long wavelengths", "birefringence": "of the electrons alone, at long wavelengths; in size"}, "values": {"static permittivity": 8.77, "electronic permittivity": 2.65, "refractive index": 1.63, "birefringence": 0.019}, "details": {"static permittivity": "a mean over directions, with 8.47 along a, 9.11 along b and 8.72 along c of the calculated Pnma cell", "electronic permittivity": "a mean over directions, with 2.63 along a, 2.64 along b and 2.69 along c of the calculated Pnma cell", "refractive index": "a mean over directions, with 1.62 along a, 1.62 along b and 1.64 along c of the calculated Pnma cell"}, "vCPU_hours": 0.17, "longest_run": "Our DFT code, revPBE DFPT Γ-point phonons, permittivity and Born charges with their ground state (28 atoms, 36 k-points, further k-points of its own for the field's response): 39 s on 16 vCPUs (AMD EPYC)"}, {"method": "RPBE", "program": "our DFT code", "structure_from": "RPBE", "calculation": "the dielectric response", "qualified_as": {"refractive index": "of the electrons alone, at long wavelengths", "birefringence": "of the electrons alone, at long wavelengths; in size"}, "values": {"static permittivity": 8.97, "electronic permittivity": 2.65, "refractive index": 1.63, "birefringence": 0.0191}, "details": {"static permittivity": "a mean over directions, with 8.62 along a, 9.43 along b and 8.85 along c of the calculated Pnma cell", "electronic permittivity": "a mean over directions, with 2.62 along a, 2.63 along b and 2.69 along c of the calculated Pnma cell", "refractive index": "a mean over directions, with 1.62 along a, 1.62 along b and 1.64 along c of the calculated Pnma cell"}, "vCPU_hours": 0.24, "longest_run": "Our DFT code, RPBE DFPT Γ-point phonons, permittivity and Born charges with their ground state (28 atoms, 36 k-points, further k-points of its own for the field's response): 53 s on 16 vCPUs (Intel Xeon)"}], "GGAs with dispersion forces": [{"method": "PBE+D3", "program": "our DFT code", "structure_from": "PBE+D3", "calculation": "the dielectric response", "qualified_as": {"refractive index": "of the electrons alone, at long wavelengths", "birefringence": "of the electrons alone, at long wavelengths; in size"}, "values": {"static permittivity": 7.39, "electronic permittivity": 2.71, "refractive index": 1.65, "birefringence": 0.0217}, "details": {"static permittivity": "a mean over directions, with 7.22 along a, 7.44 along b and 7.5 along c of the calculated Pnma cell", "electronic permittivity": "a mean over directions, with 2.68 along a, 2.69 along b and 2.75 along c of the calculated Pnma cell", "refractive index": "a mean over directions, with 1.64 along a, 1.64 along b and 1.66 along c of the calculated Pnma cell"}, "vCPU_hours": 0.75, "longest_run": "Our DFT code, PBE+D3 DFPT Γ-point phonons, permittivity and Born charges with their ground state (28 atoms, 36 k-points): 2.8 min on 16 vCPUs (AMD EPYC)"}, {"method": "revPBE+D3", "program": "our DFT code", "structure_from": "revPBE+D3", "calculation": "the dielectric response", "qualified_as": {"refractive index": "of the electrons alone, at long wavelengths", "birefringence": "of the electrons alone, at long wavelengths; in size"}, "values": {"static permittivity": 7.11, "electronic permittivity": 2.7, "refractive index": 1.64, "birefringence": 0.0226}, "details": {"static permittivity": "a mean over directions, with 6.97 along a, 7.12 along b and 7.25 along c of the calculated Pnma cell", "electronic permittivity": "a mean over directions, with 2.67 along a, 2.67 along b and 2.74 along c of the calculated Pnma cell", "refractive index": "a mean over directions, with 1.63 along a, 1.64 along b and 1.66 along c of the calculated Pnma cell"}, "vCPU_hours": 0.23, "longest_run": "Our DFT code, revPBE+D3 DFPT Γ-point phonons, permittivity and Born charges with their ground state (28 atoms, 36 k-points, further k-points of its own for the field's response): 51 s on 16 vCPUs (Intel Xeon)"}], "meta-GGAs": [{"method": "r²SCAN", "program": "our DFT code", "structure_from": "r²SCAN", "calculation": "the dielectric response", "qualified_as": {"refractive index": "of the electrons alone, at long wavelengths", "birefringence": "of the electrons alone, at long wavelengths; in size"}, "values": {"static permittivity": 7.13, "electronic permittivity": 2.58, "refractive index": 1.61, "birefringence": 0.018}, "details": {"static permittivity": "a mean over directions, with 6.99 along a, 7.2 along b and 7.21 along c of the calculated Pnma cell", "electronic permittivity": "a mean over directions, with 2.56 along a, 2.57 along b and 2.62 along c of the calculated Pnma cell", "refractive index": "a mean over directions, with 1.6 along a, 1.6 along b and 1.62 along c of the calculated Pnma cell"}, "vCPU_hours": 0.21, "longest_run": "Our DFT code, r²SCAN DFPT Γ-point phonons, permittivity and Born charges with their ground state (28 atoms, 36 k-points, further k-points of its own for the field's response): 48 s on 16 vCPUs (AMD EPYC)"}, {"method": "r²SCAN", "program": "VASP 6.6.1", "structure_from": "r²SCAN", "calculation": "the dielectric response", "qualified_as": {"refractive index": "of the electrons alone, at long wavelengths", "birefringence": "of the electrons alone, at long wavelengths; in size"}, "notes": ["VASP calculated the response to a field from finite fields, and the vibrations at Γ from displacements in r²SCAN, for the crystal as our DFT code relaxed it."], "values": {"static permittivity": 7.09, "electronic permittivity": 2.56, "refractive index": 1.6, "birefringence": 0.0201}, "details": {"static permittivity": "a mean over directions, with 6.99 along a, 7.19 along b and 7.09 along c of the calculated Pnma cell", "electronic permittivity": "a mean over directions, with 2.54 along a, 2.55 along b and 2.6 along c of the calculated Pnma cell", "refractive index": "a mean over directions, with 1.59 along a, 1.6 along b and 1.61 along c of the calculated Pnma cell"}}, {"method": "r²SCAN", "program": "our DFT code", "structure_from": "r²SCAN+rVV10", "calculation": "the dielectric response", "qualified_as": {"refractive index": "of the electrons alone, at long wavelengths", "birefringence": "of the electrons alone, at long wavelengths; in size"}, "values": {"electronic permittivity": 2.59, "refractive index": 1.61, "birefringence": 0.0186}, "details": {"electronic permittivity": "a mean over directions, with 2.57 along a, 2.57 along b and 2.63 along c of the calculated Pnma cell", "refractive index": "a mean over directions, with 1.6 along a, 1.6 along b and 1.62 along c of the calculated Pnma cell"}, "vCPU_hours": 0.49, "longest_run": "Our DFT code, r²SCAN+rVV10 finite-difference Γ-point phonons with their ground state (28 atoms, 36 k-points): 94 s on 16 vCPUs (AMD EPYC)", "time_is_shared_with": ["r²SCAN+rVV10"]}, {"method": "r²SCAN", "program": "our DFT code", "structure_from": "r²SCAN+D4", "calculation": "the dielectric response", "qualified_as": {"refractive index": "of the electrons alone, at long wavelengths", "birefringence": "of the electrons alone, at long wavelengths; in size"}, "values": {"electronic permittivity": 2.59, "refractive index": 1.61, "birefringence": 0.0185}, "details": {"electronic permittivity": "a mean over directions, with 2.56 along a, 2.57 along b and 2.62 along c of the calculated Pnma cell", "refractive index": "a mean over directions, with 1.6 along a, 1.6 along b and 1.62 along c of the calculated Pnma cell"}, "vCPU_hours": 1.1, "longest_run": "Our DFT code, r²SCAN+D4 finite-difference Γ-point phonons with their ground state (28 atoms, 36 k-points): 3.8 min on 16 vCPUs (AMD EPYC)", "time_is_shared_with": ["r²SCAN+D4"]}, {"method": "r²SCAN+D3", "program": "our DFT code", "structure_from": "r²SCAN+D3", "calculation": "the dielectric response", "qualified_as": {"refractive index": "of the electrons alone, at long wavelengths", "birefringence": "of the electrons alone, at long wavelengths; in size"}, "values": {"static permittivity": 6.86, "electronic permittivity": 2.59, "refractive index": 1.61, "birefringence": 0.0188}, "details": {"static permittivity": "a mean over directions, with 6.72 along a, 6.92 along b and 6.95 along c of the calculated Pnma cell", "electronic permittivity": "a mean over directions, with 2.57 along a, 2.57 along b and 2.63 along c of the calculated Pnma cell", "refractive index": "a mean over directions, with 1.6 along a, 1.6 along b and 1.62 along c of the calculated Pnma cell"}, "vCPU_hours": 0.14, "longest_run": "Our DFT code, r²SCAN+D3 DFPT Γ-point phonons, permittivity and Born charges with their ground state (28 atoms, 36 k-points, further k-points of its own for the field's response): 32 s on 16 vCPUs (AMD EPYC)"}, {"method": "r²SCAN+D4", "program": "our DFT code", "structure_from": "r²SCAN+D4", "calculation": "the dielectric response", "values": {"static permittivity": 6.98}, "details": {"static permittivity": "a mean over directions, with 6.84 along a, 7.04 along b and 7.06 along c of the calculated Pnma cell"}, "vCPU_hours": 1.1, "longest_run": "Our DFT code, r²SCAN+D4 finite-difference Γ-point phonons with their ground state (28 atoms, 36 k-points): 3.8 min on 16 vCPUs (AMD EPYC)", "time_is_shared_with": ["r²SCAN"]}, {"method": "r²SCAN+rVV10", "program": "our DFT code", "structure_from": "r²SCAN+rVV10", "calculation": "the dielectric response", "values": {"static permittivity": 6.91}, "details": {"static permittivity": "a mean over directions, with 6.77 along a, 6.95 along b and 6.99 along c of the calculated Pnma cell"}, "vCPU_hours": 0.49, "longest_run": "Our DFT code, r²SCAN+rVV10 finite-difference Γ-point phonons with their ground state (28 atoms, 36 k-points): 94 s on 16 vCPUs (AMD EPYC)", "time_is_shared_with": ["r²SCAN"]}], "hybrid functionals": [{"method": "B3LYP", "program": "our DFT code", "structure_from": "B3LYP", "calculation": "the dielectric response", "qualified_as": {"refractive index": "of the electrons alone, at long wavelengths", "birefringence": "of the electrons alone, at long wavelengths; in size"}, "values": {"static permittivity": 8.21, "electronic permittivity": 2.51, "refractive index": 1.59, "birefringence": 0.0174}, "details": {"static permittivity": "a mean over directions, with 8.01 along a, 8.54 along b and 8.07 along c of the calculated Pnma cell", "electronic permittivity": "a mean over directions, with 2.5 along a, 2.5 along b and 2.55 along c of the calculated Pnma cell", "refractive index": "a mean over directions, with 1.58 along a, 1.58 along b and 1.6 along c of the calculated Pnma cell"}, "vCPU_hours": 6.7, "longest_run": "Our DFT code, B3LYP DFPT Γ-point phonons with their ground state (28 atoms, 18 k-points): 21 min on 16 vCPUs (AMD EPYC)"}, {"method": "HSE06", "program": "our DFT code", "structure_from": "HSE06", "calculation": "the dielectric response", "qualified_as": {"refractive index": "of the electrons alone, at long wavelengths", "birefringence": "of the electrons alone, at long wavelengths; in size"}, "values": {"static permittivity": 7.58, "electronic permittivity": 2.53, "refractive index": 1.59, "birefringence": 0.0177}, "details": {"static permittivity": "a mean over directions, with 7.42 along a, 7.71 along b and 7.6 along c of the calculated Pnma cell", "electronic permittivity": "a mean over directions, with 2.51 along a, 2.52 along b and 2.57 along c of the calculated Pnma cell", "refractive index": "a mean over directions, with 1.59 along a, 1.59 along b and 1.6 along c of the calculated Pnma cell"}, "vCPU_hours": 3.1, "longest_run": "Our DFT code, HSE06 DFPT Γ-point phonons with their ground state (28 atoms, 18 k-points): 5.7 min on 16 vCPUs (AMD EPYC)"}, {"method": "HSE06+D3", "program": "our DFT code", "structure_from": "HSE06+D3", "calculation": "the dielectric response", "qualified_as": {"refractive index": "of the electrons alone, at long wavelengths", "birefringence": "of the electrons alone, at long wavelengths; in size"}, "values": {"static permittivity": 6.88, "electronic permittivity": 2.56, "refractive index": 1.6, "birefringence": 0.0197}, "details": {"static permittivity": "a mean over directions, with 6.73 along a, 6.95 along b and 6.95 along c of the calculated Pnma cell", "electronic permittivity": "a mean over directions, with 2.53 along a, 2.54 along b and 2.6 along c of the calculated Pnma cell", "refractive index": "a mean over directions, with 1.59 along a, 1.59 along b and 1.61 along c of the calculated Pnma cell"}, "vCPU_hours": 3.2, "longest_run": "Our DFT code, HSE06+D3 DFPT Γ-point phonons with their ground state (28 atoms, 18 k-points): 7.2 min on 16 vCPUs (Intel Xeon)"}, {"method": "HSEsol", "program": "our DFT code", "structure_from": "HSEsol", "calculation": "the dielectric response", "qualified_as": {"refractive index": "of the electrons alone, at long wavelengths", "birefringence": "of the electrons alone, at long wavelengths; in size"}, "values": {"static permittivity": 7.14, "electronic permittivity": 2.56, "refractive index": 1.6, "birefringence": 0.0183}, "details": {"static permittivity": "a mean over directions, with 7.02 along a, 7.2 along b and 7.21 along c of the calculated Pnma cell", "electronic permittivity": "a mean over directions, with 2.54 along a, 2.54 along b and 2.6 along c of the calculated Pnma cell", "refractive index": "a mean over directions, with 1.59 along a, 1.59 along b and 1.61 along c of the calculated Pnma cell"}, "vCPU_hours": 6.1, "longest_run": "Our DFT code, HSEsol DFPT Γ-point phonons with their ground state (28 atoms, 18 k-points): 18 min on 16 vCPUs (AMD EPYC)"}, {"method": "PBE0", "program": "our DFT code", "structure_from": "PBE0", "calculation": "the dielectric response", "qualified_as": {"refractive index": "of the electrons alone, at long wavelengths", "birefringence": "of the electrons alone, at long wavelengths; in size"}, "values": {"static permittivity": 7.52, "electronic permittivity": 2.53, "refractive index": 1.59, "birefringence": 0.0175}, "details": {"static permittivity": "a mean over directions, with 7.36 along a, 7.65 along b and 7.54 along c of the calculated Pnma cell", "electronic permittivity": "a mean over directions, with 2.51 along a, 2.52 along b and 2.57 along c of the calculated Pnma cell", "refractive index": "a mean over directions, with 1.59 along a, 1.59 along b and 1.6 along c of the calculated Pnma cell"}, "vCPU_hours": 6.0, "longest_run": "Our DFT code, PBE0 DFPT Γ-point phonons with their ground state (28 atoms, 18 k-points): 17 min on 16 vCPUs (AMD EPYC)"}, {"method": "r²SCAN0", "program": "our DFT code", "structure_from": "r²SCAN0", "calculation": "the dielectric response", "qualified_as": {"refractive index": "of the electrons alone, at long wavelengths", "birefringence": "of the electrons alone, at long wavelengths; in size"}, "values": {"static permittivity": 6.93, "electronic permittivity": 2.48, "refractive index": 1.58, "birefringence": 0.0168}, "details": {"static permittivity": "a mean over directions, with 6.81 along a, 7.01 along b and 6.97 along c of the calculated Pnma cell", "electronic permittivity": "a mean over directions, with 2.46 along a, 2.47 along b and 2.51 along c of the calculated Pnma cell", "refractive index": "a mean over directions, with 1.57 along a, 1.57 along b and 1.59 along c of the calculated Pnma cell"}, "vCPU_hours": 12, "longest_run": "Our DFT code, r²SCAN0 DFPT Γ-point phonons with their ground state (28 atoms, 18 k-points): 37 min on 16 vCPUs (Intel Xeon)"}, {"method": "r²SCANh", "program": "our DFT code", "structure_from": "r²SCANh", "calculation": "the dielectric response", "qualified_as": {"refractive index": "of the electrons alone, at long wavelengths", "birefringence": "of the electrons alone, at long wavelengths; in size"}, "values": {"static permittivity": 7.04, "electronic permittivity": 2.54, "refractive index": 1.59, "birefringence": 0.0175}, "details": {"static permittivity": "a mean over directions, with 6.91 along a, 7.12 along b and 7.1 along c of the calculated Pnma cell", "electronic permittivity": "a mean over directions, with 2.52 along a, 2.52 along b and 2.57 along c of the calculated Pnma cell", "refractive index": "a mean over directions, with 1.59 along a, 1.59 along b and 1.6 along c of the calculated Pnma cell"}, "vCPU_hours": 10, "longest_run": "Our DFT code, r²SCANh DFPT Γ-point phonons with their ground state (28 atoms, 18 k-points): 33 min on 16 vCPUs (Intel Xeon)"}]}}